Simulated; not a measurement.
{"series": "Dopants on 2.5% of the Ga sites of β-Ga₂O₃ (9.5×10²⁰ cm⁻³)", "what_changes": "the dopant", "about": "These values are gathered from the members' own records, and the series may have further members that aren't given here. A pair of members is compared in the methods that have both. The methods disagree on it if two put it in opposite orders, each by more than any stated margin, and it's otherwise too close to tell if one is within that margin. Signs are counted likewise. A percentage is null where the mean size is within the margin. Agreement between methods doesn't show that they're right.", "quantities": [{"quantity": "free electrons for each dopant, with holes negative", "methods_and_checks": ["Plane-wave PAW calculations in VASP 6.6.1 (our patched build) of ordered supercells with the undoped lattice, on r²SCAN's structures (with rVV10 in a layered host), with no spin–orbit coupling. Our own script unfolds their bands onto the host's."], "agreement": {"margin": 0.15, "all methods": {"on_each_pair's_order": {"agree": 60, "disagree": 0, "too_close_to_tell": 31}}, "LAK against r²SCAN": {"on_each_pair's_order": {"agree": 60, "disagree": 0, "too_close_to_tell": 31}, "mean_difference": -0.0271, "mean_absolute_difference_as_percent_of_the_mean_size": 5.3}, "TASK against r²SCAN": {"on_each_pair's_order": {"agree": 47, "disagree": 0, "too_close_to_tell": 31}, "mean_difference": -0.0292, "mean_absolute_difference_as_percent_of_the_mean_size": 5.7}, "HSE06 against r²SCAN": {"on_each_pair's_order": {"agree": 15, "disagree": 0, "too_close_to_tell": 13}, "mean_difference": 0.0, "mean_absolute_difference_as_percent_of_the_mean_size": 0.0}}}, {"quantity": "the gap between the cell's own filled and empty bands, at the undoped lattice, in eV", "methods_and_checks": ["Plane-wave PAW calculations in VASP 6.6.1 (our patched build) of ordered supercells with the undoped lattice, on r²SCAN's structures (with rVV10 in a layered host), with no spin–orbit coupling. Our own script unfolds their bands onto the host's. It's over the k-points that were run, and counts the dopant's own bands. It's negative where they overlap, and isn't given where the carriers are clearly free or a band is partly filled. "], "agreement": {"margin": 0.01, "all methods": {"on_each_pair's_order": {"agree": 5, "disagree": 0, "too_close_to_tell": 1}}, "r²SCAN against TASK": {"on_each_pair's_order": {"agree": 5, "disagree": 0, "too_close_to_tell": 1}, "mean_difference": -0.932, "mean_absolute_difference_as_percent_of_the_mean_size": 33.4}, "LAK against TASK": {"on_each_pair's_order": {"agree": 5, "disagree": 0, "too_close_to_tell": 1}, "mean_difference": -0.673, "mean_absolute_difference_as_percent_of_the_mean_size": 24.2}, "HSE06 against TASK": {"on_each_pair's_order": {"agree": 2, "disagree": 0, "too_close_to_tell": 1}, "mean_difference": 0.0887, "mean_absolute_difference_as_percent_of_the_mean_size": 2.7}}}, {"quantity": "the change in the gap between the host's band edges, at the undoped lattice, in eV", "methods_and_checks": ["Plane-wave PAW calculations in VASP 6.6.1 (our patched build) of ordered supercells with the undoped lattice, on r²SCAN's structures (with rVV10 in a layered host), with no spin–orbit coupling. Our own script unfolds their bands onto the host's. None of these functionals has the carriers' dynamical screening, which narrows a real doped crystal's gap, and only the hybrid has part of their exchange. The gap's narrowing by carriers missed our check: for Si in β-Ga₂O₃ and Zn in GaAs, HSE06 gave only about 12% of that inferred from measurements, and the meta-GGAs about 5%. For 11 isovalent dopants in tetrahedral hosts and In₂O₃, HSE06's change of gap, with the lattice free, always had the measured sign, and a median error of 0.02 eV, or 18% (15 to 34% in the meta-GGAs). It missed our check on the differences between one host's dopants. The array's shape matters. For 147 dopants in two shapes of cell, scaled to one concentration, r²SCAN's change of gap differed by a median of 0.012 eV (28% of it), and for one in ten by over 0.04 eV, or more than its own size. The edges are the host's own, at a point 0.70 Å⁻¹ from Γ and at Γ, and each is the mean of any states that the dopant splits, at one k-point of the cell. Its own states, a split-off one or another valley may lie further into the gap."], "agreement": {"margin": 0.01, "all methods": {"on_each_pair's_order": {"agree": 56, "disagree": 5, "too_close_to_tell": 17}}, "LAK against r²SCAN": {"on_each_pair's_order": {"agree": 64, "disagree": 1, "too_close_to_tell": 13}, "mean_difference": -0.00215, "mean_absolute_difference_as_percent_of_the_mean_size": 11.0}, "TASK against r²SCAN": {"on_each_pair's_order": {"agree": 55, "disagree": 0, "too_close_to_tell": 11}, "mean_difference": -0.0132, "mean_absolute_difference_as_percent_of_the_mean_size": 22.7}, "HSE06 against r²SCAN": {"on_each_pair's_order": {"agree": 15, "disagree": 4, "too_close_to_tell": 2}, "mean_difference": -0.0709, "mean_absolute_difference_as_percent_of_the_mean_size": 153.6}}}, {"quantity": "the change in the gap once the lattice is free, in eV", "methods_and_checks": ["Plane-wave PAW calculations in VASP 6.6.1 (our patched build) of ordered supercells with the undoped lattice, on r²SCAN's structures (with rVV10 in a layered host), with no spin–orbit coupling. Our own script unfolds their bands onto the host's. None of these functionals has the carriers' dynamical screening, which narrows a real doped crystal's gap, and only the hybrid has part of their exchange. The gap's narrowing by carriers missed our check: for Si in β-Ga₂O₃ and Zn in GaAs, HSE06 gave only about 12% of that inferred from measurements, and the meta-GGAs about 5%. For 11 isovalent dopants in tetrahedral hosts and In₂O₃, HSE06's change of gap, with the lattice free, always had the measured sign, and a median error of 0.02 eV, or 18% (15 to 34% in the meta-GGAs). It missed our check on the differences between one host's dopants. The array's shape matters. For 147 dopants in two shapes of cell, scaled to one concentration, r²SCAN's change of gap differed by a median of 0.012 eV (28% of it), and for one in ten by over 0.04 eV, or more than its own size. The edges are the host's own, at a point 0.70 Å⁻¹ from Γ and at Γ, and each is the mean of any states that the dopant splits, at one k-point of the cell. Its own states, a split-off one or another valley may lie further into the gap. To that is added the undoped host's change of gap, in r²SCAN, under the strain that would free the doped cell."], "agreement": {"margin": 0.01, "all methods": {"on_each_pair's_order": {"agree": 59, "disagree": 4, "too_close_to_tell": 15}}, "LAK against r²SCAN": {"on_each_pair's_order": {"agree": 64, "disagree": 0, "too_close_to_tell": 14}, "mean_difference": -0.00231, "mean_absolute_difference_as_percent_of_the_mean_size": 13.8}, "TASK against r²SCAN": {"on_each_pair's_order": {"agree": 51, "disagree": 2, "too_close_to_tell": 13}, "mean_difference": -0.0135, "mean_absolute_difference_as_percent_of_the_mean_size": 26.5}, "HSE06 against r²SCAN": {"on_each_pair's_order": {"agree": 15, "disagree": 2, "too_close_to_tell": 4}, "mean_difference": -0.0709, "mean_absolute_difference_as_percent_of_the_mean_size": 109.3}}}, {"quantity": "the lattice's mean linear strain over the dopants' density, in Å³"}, {"quantity": "the scattering potential for electrons, in eV Å³", "methods_and_checks": ["Plane-wave PAW calculations in VASP 6.6.1 (our patched build) of ordered supercells with the undoped lattice, on r²SCAN's structures (with rVV10 in a layered host), with no spin–orbit coupling. Our own script unfolds their bands onto the host's. The array folds host states near the conduction edge onto each other, and the dopant's self-consistent potential mixes them. The scattering potential is the root-mean-square matrix element between those that first become nearly level, about 1.19 eV from the edge and 0.67 Å⁻¹ apart, times the cell's volume. Where a second band is nearly level at the same wavevector, the mean includes the element with it too, which may be zero by symmetry. In the Born approximation the rate of scattering between them goes as its square. It isn't a mobility, and says nothing of scattering between other states. It's left out where the dopant mixes them strongly with further levels. It hasn't been checked against measurements."], "agreement": {"margin": 10.0, "all methods": {"on_each_pair's_order": {"agree": 29, "disagree": 0, "too_close_to_tell": 22}}, "LAK against r²SCAN": {"on_each_pair's_order": {"agree": 25, "disagree": 0, "too_close_to_tell": 20}, "mean_difference": -0.3, "mean_absolute_difference_as_percent_of_the_mean_size": 3.3}, "TASK against r²SCAN": {"on_each_pair's_order": {"agree": 20, "disagree": 0, "too_close_to_tell": 16}, "mean_difference": 8.33, "mean_absolute_difference_as_percent_of_the_mean_size": 23.7}, "HSE06 against r²SCAN": {"on_each_pair's_order": {"agree": 8, "disagree": 0, "too_close_to_tell": 7}, "mean_difference": 4.67, "mean_absolute_difference_as_percent_of_the_mean_size": 13.7}}}, {"quantity": "the Fermi level's depth into the conduction band, in eV", "methods_and_checks": ["Plane-wave PAW calculations in VASP 6.6.1 (our patched build) of ordered supercells with the undoped lattice, on r²SCAN's structures (with rVV10 in a layered host), with no spin–orbit coupling. Our own script unfolds their bands onto the host's. The rise of the absorption edge, or of the Fermi level over the valence edge, missed our check: for 10 donors in oxides and GaN, HSE06's was always above the measured one, by a median of 0.24 eV, or 82%, and the meta-GGAs' by 0.23 to 0.29 eV. It had the right order in 39 of the 41 pairs of one lab's samples that differ by over 0.05 eV. Between two shapes of cell, for 120 donors and acceptors in r²SCAN, the dopant's effect on the Fermi level differed by a median of 0.006 eV (2% of its depth), and for one in ten by over 0.04 eV (9%). Its effect on the mass differed by under 4% of the mass for nine in ten."], "agreement": {"margin": 0.03, "all methods": {"on_each_pair's_order": {"agree": 29, "disagree": 0, "too_close_to_tell": 16}}, "LAK against r²SCAN": {"on_each_pair's_order": {"agree": 30, "disagree": 0, "too_close_to_tell": 15}, "mean_difference": -0.0702, "mean_absolute_difference_as_percent_of_the_mean_size": 8.9}, "TASK against r²SCAN": {"on_each_pair's_order": {"agree": 6, "disagree": 0, "too_close_to_tell": 15}, "mean_difference": -0.0793, "mean_absolute_difference_as_percent_of_the_mean_size": 8.3}, "HSE06 against r²SCAN": {"on_each_pair's_order": {"agree": 0, "disagree": 0, "too_close_to_tell": 10}, "mean_difference": 0.0256, "mean_absolute_difference_as_percent_of_the_mean_size": 2.5}}}, {"quantity": "the electrons' optical mass, in free electron masses", "methods_and_checks": ["Plane-wave PAW calculations in VASP 6.6.1 (our patched build) of ordered supercells with the undoped lattice, on r²SCAN's structures (with rVV10 in a layered host), with no spin–orbit coupling. Our own script unfolds their bands onto the host's. The masses missed our check against measured plasma energies: for 10 pairs of host and dopant, HSE06's median error was 32%, and the meta-GGAs' 19 to 34%. In HSE06, Mo in In₂O₃ got no mass, and counts as a miss. P in Ge was within 1%, Sn in In₂O₃ about 10% too light, C in GaAs 45% too heavy, and Nb in SrTiO₃ 65% too light. Two labs' masses for Al in ZnO themselves differ by a factor of 1.8. Between two shapes of cell, for 120 donors and acceptors in r²SCAN, the dopant's effect on the Fermi level differed by a median of 0.006 eV (2% of its depth), and for one in ten by over 0.04 eV (9%). Its effect on the mass differed by under 4% of the mass for nine in ten."], "agreement": {"margin": 0.03, "all methods": {"on_each_pair's_order": {"agree": 0, "disagree": 0, "too_close_to_tell": 15}}, "LAK against r²SCAN": {"on_each_pair's_order": {"agree": 0, "disagree": 0, "too_close_to_tell": 15}, "mean_difference": 0.00133, "mean_absolute_difference_as_percent_of_the_mean_size": 0.4}, "TASK against r²SCAN": {"on_each_pair's_order": {"agree": 0, "disagree": 0, "too_close_to_tell": 15}, "mean_difference": 0.0165, "mean_absolute_difference_as_percent_of_the_mean_size": 3.8}, "HSE06 against r²SCAN": {"on_each_pair's_order": {"agree": 0, "disagree": 0, "too_close_to_tell": 10}, "mean_difference": -0.0222, "mean_absolute_difference_as_percent_of_the_mean_size": 5.2}}}, {"quantity": "the electrons' optical mass over that of the undoped host's rigid bands with as many, less one, in %", "methods_and_checks": ["Plane-wave PAW calculations in VASP 6.6.1 (our patched build) of ordered supercells with the undoped lattice, on r²SCAN's structures (with rVV10 in a layered host), with no spin–orbit coupling. Our own script unfolds their bands onto the host's. Between two shapes of cell, for 120 donors and acceptors in r²SCAN, the dopant's effect on the Fermi level differed by a median of 0.006 eV (2% of its depth), and for one in ten by over 0.04 eV (9%). Its effect on the mass differed by under 4% of the mass for nine in ten."], "agreement": {"margin": 8.0, "all methods": {"on_each_pair's_order": {"agree": 0, "disagree": 0, "too_close_to_tell": 15}}, "LAK against r²SCAN": {"on_each_pair's_order": {"agree": 0, "disagree": 0, "too_close_to_tell": 15}, "mean_difference": -0.167, "mean_absolute_difference_as_percent_of_the_mean_size": null}, "TASK against r²SCAN": {"on_each_pair's_order": {"agree": 0, "disagree": 0, "too_close_to_tell": 15}, "mean_difference": 0.833, "mean_absolute_difference_as_percent_of_the_mean_size": null}, "HSE06 against r²SCAN": {"on_each_pair's_order": {"agree": 0, "disagree": 0, "too_close_to_tell": 10}, "mean_difference": -2.2, "mean_absolute_difference_as_percent_of_the_mean_size": null}}}, {"quantity": "the rise of the vertical absorption edge with electrons, at the undoped lattice, in eV", "methods_and_checks": ["Plane-wave PAW calculations in VASP 6.6.1 (our patched build) of ordered supercells with the undoped lattice, on r²SCAN's structures (with rVV10 in a layered host), with no spin–orbit coupling. Our own script unfolds their bands onto the host's. None of these functionals has the carriers' dynamical screening, which narrows a real doped crystal's gap, and only the hybrid has part of their exchange. The rise of the absorption edge, or of the Fermi level over the valence edge, missed our check: for 10 donors in oxides and GaN, HSE06's was always above the measured one, by a median of 0.24 eV, or 82%, and the meta-GGAs' by 0.23 to 0.29 eV. It had the right order in 39 of the 41 pairs of one lab's samples that differ by over 0.05 eV."], "agreement": {"margin": 0.03, "all methods": {"on_each_pair's_order": {"agree": 40, "disagree": 0, "too_close_to_tell": 5}}, "LAK against r²SCAN": {"on_each_pair's_order": {"agree": 40, "disagree": 0, "too_close_to_tell": 5}, "mean_difference": -0.0731, "mean_absolute_difference_as_percent_of_the_mean_size": 8.4}, "TASK against r²SCAN": {"on_each_pair's_order": {"agree": 11, "disagree": 0, "too_close_to_tell": 4}, "mean_difference": -0.0997, "mean_absolute_difference_as_percent_of_the_mean_size": 9.6}, "HSE06 against r²SCAN": {"on_each_pair's_order": {"agree": 8, "disagree": 0, "too_close_to_tell": 2}, "mean_difference": -0.066, "mean_absolute_difference_as_percent_of_the_mean_size": 6.4}}}]}